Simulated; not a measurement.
{"property": "core-level binding energies and their shifts (XPS)", "surface": "bare monoclinic ZrO₂(-111)", "species": "AcOH (acetic acid), after a reaction on the surface. It is split into C2H3O2 (bonded to the surface's Zr) and H (bonded to the surface's O). Within the adsorbate 1 O–H bond opened.", "structure_from": "r²SCAN+rVV10 in our DFT code relaxed it, after a search with a learned potential. That search was for the whole adsorbate and met this product on the way, so other products may lie lower, and the barrier to it wasn't calculated. In that functional it lies at -2.80 eV from the clean slab and the free adsorbate.", "series": ["Core levels of the products of the adsorption of the carboxylic acids, RCOOH, on bare monoclinic ZrO₂(-111), changing the group R", "Core levels of the products of the adsorption of AcOH on bare oxides, changing the oxide", "Core levels of the products of the adsorption of AcOH on monoclinic ZrO₂(-111), changing how the surface is ended"], "slab": "The slab was cut from the bulk crystal, with 3 trilayers, of which the lowest is held. Its back is bare and relaxed. Here its cell has 74 O, 36 Zr, 2 C and 4 H in all, on 1.33 nm², which makes 0.75 of the added species per nm².", "definition": "A binding energy is the energy that takes one electron out of that atom's core shell, with the other electrons relaxed and the nuclei held, as in the main line of an X-ray photoelectron spectrum (XPS). It counts from the clean face's vacuum level, with the substrate's own lines held where they are on the clean face, as spectra are aligned in practice. A measured spectrum counts from the sample's Fermi level, and so lies several eV lower, so it's the distances between the lines here, the substrate's included, that compare with one. A shift is this line less the other, so that a positive one is a higher binding energy. Its initial-state part is the change in the depth of the shell's Kohn–Sham level without a hole, and its final-state part is the rest, which is negative where the hole is better screened. Satellites, multiplets and vibrations are left out.", "method": "Plane-wave PAW DFT in VASP 6.6.1, in r²SCAN, HSE06 and PBEsol, all on that one structure, with a cutoff of 450 eV, real-space projectors, Gaussian smearing of 0.05 eV, the Γ point, and the Coulomb kernel cut off across the vacuum. The PAW files are O, Zr_sv, C and H. Each energy is the difference of two self-consistent total energies, with and without the hole (ΔSCF). The hole is spherical and has no spin, and the rest of the core is frozen. The runs have no spin. The electron leaves the slab. Our own classical correction turns the thin slab, with a hole in every cell, into a thick solid with one hole. It treats the hole as a charge in a layered dielectric (after Komsa and Pasquarello, Phys. Rev. Lett. 110, 095505, 2013), whose permittivity is the slab's own answer to a field in r²SCAN. With a hole the bands' fillings are held, with few or no empty bands, so VASP's warnings of too few bands and of their order are expected. The energy is minimised until a step gains under 3 meV, or for at most 16 steps (twice, if those still gain over 30), in PBEsol from the ground state's orbitals, and then in each other functional from the last one's. That aims at the state which grows out of the ground state, though where the hole pulls an empty level down, electrons can drift into it. Charges are Bader's, from critic2, and count the hole's own. They're only a rough guide to a shift, since a hole makes its atom's basin swell, and the border between two atoms of one element moves easily. So a species' gain of Bader electrons overstates what the hole draws from the slab, most of all where its atom is bonded to the surface. A bond here is a distance within about 0.4 Å of the sum of two covalent radii.", "scale": "The calculation gives only differences, so each functional is made to match one measured line of each element, which no shift depends on: O 1s at 539.9 eV in H2O gas (as given by Ozaki et al., 2016); C 1s at 290.84 eV in CH4 gas (as given by Wang and Chong, 2025); Zr 3d5/2 at 178.8 eV from the Fermi level in zirconium (as given by the X-Ray Data Booklet), with HSE06 made to match r²SCAN on ZrCl4 gas instead. ", "known_errors": "Our lab check was on OH, water and small molecules on oxides, half of them on TiO₂. r²SCAN missed 14 measured shifts between two lines of one element in one sample by 0.30 eV on average, or 11% of their mean size (HSE06 by 0.31 eV and PBEsol by 0.29 eV), and by 1.1 at most, and had the right sign in 14 of the 14 of 0.2 eV or more. It missed 4 distances between lines of unlike elements by 0.34 eV on average, or 0.16% (HSE06 by 0.26 eV and PBEsol by 0.53 eV), and by 0.5 at most. That met our own marks. It had no case like this one, with such a species on this sort of substrate, so these values' errors may be larger. A transition metal's own line in a compound is less sure: r²SCAN missed 6 measured shifts of Ti, Cr, Fe and Co between gases by 0.45 eV on average, or 18% (HSE06 by 0.30 eV). The scale of Zr is set in a metallic crystal, and carries over to other materials less well. On such scales r²SCAN's binding energies of gases were off from measurements by -0.1 to +0.1 eV for Sn, -1.2 to -0.3 eV for Ti, -1.1 to -0.3 eV for Cr, +0.3 to +0.4 eV for Fe and +0.2 to +0.9 eV for Co (at most 0.3%), and no other element was tested. A distance between such a line and another element's has that error too, and shifts between like compounds should be surer. On the molecules by which we chose the PAW files, r²SCAN's shifts differed on average from those of all-electron PySCF, whose whole core relaxes, by 0.03 eV for O (2%; 8 molecules; 0.05 eV in the final-state part alone), 0.05 eV for C (1%; 10 molecules; 0.03 eV in the final-state part alone) and 0.05 eV for Zr (2%; 4 molecules; 0.05 eV in the final-state part alone). In tests on a few insulators and semiconductors, a line moved by 0.03 eV on average and 0.16 at most with the holes twice as far apart, at the same coverage (21 holes, in PBEsol); by 0.03 eV on average and 0.10 at most with a thicker slab (9 holes, in PBEsol); by 0.01 eV on average and 0.08 at most with a finer k-mesh (15 holes, in PBEsol); by 0.03 eV on average and 0.13 at most with a cutoff of 600 eV and exact projectors (9 holes, in r²SCAN). Between our thin slabs of one compound, the distance of the substrate's own lines from each other varies by up to about 0.4 eV (0.7 in SrTiO₃). No shift of a surface species from a free molecule was checked against measurements, and such a one also has the error of the face's vacuum level. The lines are for this coverage, and include the field of the species in the other cells. In three PBEsol tests outside metals, a quarter of the coverage moved a line by 0.14 to 0.37 eV, or 14 to 27% of the species' change to the vacuum level. A line also depends on its structure: bonds 0.02 Å shorter moved one molecule's Hf 4f by 0.22 eV.", "substrate": {"about": "Its own lines are of a hole on one atom near the clean slab's middle, which is only 4 Å under its outermost atoms, moved by their initial-state shifts to the mean of that element's atoms there.", "binding_energy_eV": {"Zr 3d5/2": {"r²SCAN": 186.73, "HSE06": 186.76, "PBEsol": 186.43}, "O 1s": {"r²SCAN": 535.15, "HSE06": 535.18, "PBEsol": 535.34}}, "standard_deviation_of_those_atoms'_levels_in_r²SCAN_eV": {"Zr": 0.09, "O": 0.29}, "electronic_permittivity_in_the_slab's_middle_in_r²SCAN": 4.9, "change_of_the_vacuum_level_from_the_clean_face's_in_r²SCAN_eV": -0.57}, "lines": [{"line": "O 1s", "atom": "O1", "which_is": "O in C2H3O2, bonded to C, and to Zr of the surface", "atoms_like_it_with_itself": 2, "bond_lengths_ang": {"C": [1.27], "surface Zr": [2.19]}, "height_over_the_clean_face's_outermost_heavy_atom_ang": 0.7, "binding_energy_eV": {"r²SCAN": 537.12, "HSE06": 537.11, "PBEsol": 537.16}, "shifts": [{"from": "the substrate's own line", "eV": {"r²SCAN": 1.97, "HSE06": 1.93, "PBEsol": 1.83}, "initial-state_part_in_r²SCAN_eV": 0.78, "final-state_part_in_r²SCAN_eV": 1.19}, {"from": "free AcOH's O bonded to C", "eV": {"r²SCAN": -1.07, "HSE06": -1.09, "PBEsol": -1.1}, "initial-state_part_in_r²SCAN_eV": 0.91, "final-state_part_in_r²SCAN_eV": -1.98}], "in_r²SCAN": {"bader_charge_without_and_with_the_hole_e": [-1.28, -0.75], "species'_gain_of_bader_electrons_with_the_hole": 0.2, "correction_for_the_hole's_images_already_included_eV": 2.48}}, {"line": "C 1s", "atom": "C2", "which_is": "C in C2H3O2, bonded to 2 O and C", "atoms_like_it_with_itself": 1, "bond_lengths_ang": {"O": [1.26, 1.27], "C": [1.5]}, "height_over_the_clean_face's_outermost_heavy_atom_ang": 1.5, "doubt": "Its energy was slow to settle, probably as electrons drifted into a level that the hole pulls down. So every functional's value may include some or all of that transfer, and a measured line may be split, or lie higher. ", "binding_energy_eV": {"r²SCAN": 293.91, "HSE06": 294.22, "PBEsol": 293.74}, "shifts": [{"from": "free AcOH's C bonded to 2 O and C", "eV": {"r²SCAN": -1.35, "HSE06": -1.26, "PBEsol": -1.42}, "initial-state_part_in_r²SCAN_eV": 0.66, "final-state_part_in_r²SCAN_eV": -2.01}], "in_r²SCAN": {"bader_charge_without_and_with_the_hole_e": [1.65, 0.47], "species'_gain_of_bader_electrons_with_the_hole": 0.28, "correction_for_the_hole's_images_already_included_eV": 2.52}}, {"line": "C 1s", "atom": "C3", "which_is": "C in C2H3O2, bonded to 3 H and C", "atoms_like_it_with_itself": 1, "bond_lengths_ang": {"H": [1.09, 1.09, 1.09], "C": [1.5]}, "height_over_the_clean_face's_outermost_heavy_atom_ang": 3.0, "binding_energy_eV": {"r²SCAN": 290.7, "HSE06": 290.77, "PBEsol": 290.67}, "shifts": [{"from": "free AcOH's C bonded to 3 H and C", "eV": {"r²SCAN": -0.87, "HSE06": -0.84, "PBEsol": -0.89}, "initial-state_part_in_r²SCAN_eV": 0.3, "final-state_part_in_r²SCAN_eV": -1.17}], "in_r²SCAN": {"bader_charge_without_and_with_the_hole_e": [-0.02, -1.12], "species'_gain_of_bader_electrons_with_the_hole": 0.14, "correction_for_the_hole's_images_already_included_eV": 2.84}}, {"line": "Zr 3d5/2", "atom": "Zr4", "which_is": "surface Zr bonded to 6 O, and to O of the species", "atoms_like_it_with_itself": 2, "bond_lengths_ang": {"O": [2.06, 2.14, 2.15, 2.18, 2.22, 2.23], "species O": [2.19]}, "height_over_the_clean_face's_outermost_heavy_atom_ang": -1.3, "binding_energy_eV": {"r²SCAN": 186.82, "HSE06": 186.87, "PBEsol": 186.51}, "shifts": [{"from": "the substrate's own line", "eV": {"r²SCAN": 0.09, "HSE06": 0.1, "PBEsol": 0.08}, "initial-state_part_in_r²SCAN_eV": 0.01, "final-state_part_in_r²SCAN_eV": 0.08}], "in_r²SCAN": {"bader_charge_without_and_with_the_hole_e": [2.67, 2.71], "range_of_the_like_atoms'_initial-state_shifts_from_this_one_eV": [0.0, 0.05], "correction_for_the_hole's_images_already_included_eV": 2.18}}, {"line": "O 1s", "atom": "O5", "which_is": "surface O bonded to H and 2 Zr", "atoms_like_it_with_itself": 1, "bond_lengths_ang": {"H": [0.96], "Zr": [2.15, 2.19]}, "height_over_the_clean_face's_outermost_heavy_atom_ang": 0.1, "binding_energy_eV": {"r²SCAN": 536.6, "HSE06": 536.6, "PBEsol": 536.65}, "shifts": [{"from": "the substrate's own line", "eV": {"r²SCAN": 1.45, "HSE06": 1.43, "PBEsol": 1.31}, "initial-state_part_in_r²SCAN_eV": 0.2, "final-state_part_in_r²SCAN_eV": 1.25}], "in_r²SCAN": {"bader_charge_without_and_with_the_hole_e": [-1.29, -0.87], "correction_for_the_hole's_images_already_included_eV": 2.3}}], "agreement_of_the_functionals": {"shifts_whose_sign_they_agree_on": 5, "shifts_whose_sign_they_disagree_on": 0, "other_shifts_within_0.1_eV_of_zero_in_one_or_more": 1, "their_mean_span": "0.09 eV, or 8% of the shifts' mean size"}, "clean_face's_top_atoms'_binding_energies_in_r²SCAN_eV": ["O bonded to 2 Zr, 0.0 Å deep: 534.21", "Zr bonded to 6 O, 1.4 Å deep: 186.75", "O bonded to 3 Zr, 0.4 Å deep: 534.88", "Zr bonded to 7 O, 1.4 Å deep: 186.50", "O bonded to 4 Zr, 2.1 Å deep: 535.05", "O bonded to 3 Zr, 0.9 Å deep: 534.73", "O bonded to 3 Zr, 2.5 Å deep: 534.99"], "structure": {"about": "In Å, with z along the outward normal. The atoms with lines are numbered, and the rest of the species and the slab's nearest atoms follow.", "cell_ang": [[11.97, 0.0, 0.0], [-4.981, 11.115, 0.0], [0.0, 0.0, 23.0]], "atoms": ["O1 0.00 0.00 0.00", "C2 0.90 0.21 0.88", "C3 0.46 0.26 2.31", "Zr4 -0.20 -0.95 -1.97", "O5 4.55 -0.33 -0.57", "O 2.11 0.41 0.60", "H -0.16 -0.62 2.53", "H -0.18 1.14 2.43", "H 1.30 0.32 2.98", "H 4.42 -0.79 0.26", "O -2.15 -1.46 -1.57", "O 1.04 0.60 -2.76", "O 0.18 -2.98 -2.58", "Zr 5.58 -1.27 -2.21", "O 1.82 -1.48 -1.35", "Zr 2.78 0.58 -1.50", "O -1.44 0.88 -2.15", "O -0.61 -1.05 -4.16", "O 3.84 -0.30 -3.08", "O 4.16 2.17 -1.59", "O 1.71 2.49 -1.16", "O 4.35 -2.87 -1.72", "O 6.52 0.71 -2.62", "O 7.36 -1.30 -1.12", "Zr -0.18 2.51 -2.11", "Zr 0.53 -2.89 -4.68", "Zr -3.39 0.28 -1.86", "Zr 0.69 0.55 -4.93", "Zr 2.28 -3.45 -1.82", "O 1.83 -1.31 -4.86", "O -1.29 3.28 -0.67"]}, "run_times": ["the ground state of a slab in VASP, in PBEsol and then r²SCAN and then HSE06, with its answer to a field (116 atoms): 3,060 s on 16 vCPUs (AMD EPYC).", "a core hole of a slab in VASP, in PBEsol and then r²SCAN and then HSE06, 5 runs (116 atoms): 1,298 to 2,984 s each on 16 vCPUs (AMD EPYC)."]}